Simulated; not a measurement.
{"formula": "Mg3Ag4Ga", "space_group": "Immm", "property": "plasma frequency and Fermi velocity", "method": {"name": "r²SCAN", "program": "The DFT code and BoltzTraP2 26.3.1", "known_error": "In our tests on 28 metals, its plasma frequencies missed the measured ones by 13% in the median and were mostly too high, most of all in the magnets Fe and FeSn, at 1.7 and 2.6 times the measured."}, "notes": ["BoltzTraP2 interpolated the bands from 1734 irreducible k-points. The sums over the Fermi surface are at 300 K, without spin–orbit coupling. The plasma frequency is Drude's, unscreened. All electrons are taken to have one mean free path λ, which isn't calculated. Correlations that make electrons heavier are left out."], "caution": "The crystal's structure or ground state is in some doubt; see the notes after the results.", "values": {"plasma_frequency_eV": 7.22, "rms_fermi_velocity_1e5_m_per_s": 11.6, "resistivity_times_mean_free_path_1e-16_ohm_m2": 11.4, "lowest_plasma_frequency_eV": 6.95, "highest_plasma_frequency_eV": 7.48, "resistivity_times_mean_free_path_along_best_axis_1e-16_ohm_m2": 10.6, "resistivity_times_mean_free_path_along_worst_axis_1e-16_ohm_m2": 12.2}, "structure": {"cell": {"a": 3.881, "b": 4.267, "c": 17.189}, "sites": [["Mg", "2a", 0, 0, 0], ["Mg", "4j", 0.5, 0, 0.3691], ["Ag", "4i", 0, 0, 0.2464], ["Ag", "4j", 0.5, 0, 0.1224], ["Ga", "2c", 0.5, 0.5, 0]], "relaxed_in": "r²SCAN", "starting_structure": "a calculated one from the Alexandria database"}, "ground_state": {"method": "r²SCAN", "program": "dft", "energy_above_hull_meV_per_atom": 27, "magnetic_order": "none"}, "notes_on_the_results": {"notes": ["The plasma frequency is 7.48 eV along a, 7.22 along c and 6.95 along b, with a root mean square of 7.22. On their own k-mesh, these sums have 0.26 states per eV and atom at the Fermi level.", "The resistivity times λ is 10.6 × 10⁻¹⁶ Ω m² along a, 11.6 along c and 12.2 along b, with a harmonic mean of 11.4.", "The remaining notes are on the crystal's structure and ground state.", "The crystal's relaxation began in space group C2/m with 8 atoms in the primitive cell, and ended within 0.03 Å of the higher symmetry of space group Immm.", "Another structure of this formula, one from Alexandria in space group I4/mmm, lies 22 meV per atom below the crystal."]}, "run_times": {"this_property": ["r²SCAN single point with band energies (8 atoms, 320 k-points, bands at 98 k-points): 24 s on 4 vCPUs (Intel Xeon).", "r²SCAN single point with band energies, 7 runs (8 atoms, 320 k-points): from 9 s (bands at 320 k-points) to 50 s (bands at 867 k-points) on 16 vCPUs (Intel Xeon), summing to 2.1 min.", "BoltzTraP2, band interpolation and Boltzmann transport, 4 runs (8 atoms, 6 bands): from 10 s (98 irreducible k-points) to 21 s (1,734 irreducible k-points) on 4 vCPUs (AMD EPYC), summing to 51 s.", "Together these used 39 vCPU-minutes."]}}